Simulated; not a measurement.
{"formula": "AgMnO4", "space_group": "P2_1/c", "property": "point defect", "of": {"defect": "N on O's site", "site": ["O", "4e", 0.4212, 0.6152, 0.8369]}, "method": {"name": "r²SCAN supercell at one k-point, searched from several starting structures in PBEsol, corrected for its size, and set against HSE06's band edges", "program": "VASP 6.6.1, with our DFT code for the band edges and the permittivity, and pydefect 0.10.1 for the correction", "known_error": "Twenty-four acceptors' levels were 0.26 eV from measured ones on average, and mostly too deep; formation energies were 0.5 eV off for Schottky and Frenkel pairs, nearly all in halides, and a like calculation of neutral oxygen vacancies was 0.8 eV off."}, "notes": ["The remaining notes are on the crystal's structure and ground state.", "r²SCAN puts Cu's and Ag's filled d levels too high, so such a compound's gap is typically 0.8 to 1.5 eV too narrow, and can close."], "caution": "Some of these results are doubtful; see the notes after them.", "structure": {"cell": {"a": 5.568, "b": 8.269, "c": 8.687, "beta": 126.11}, "sites": [["Ag", "4e", 0.0986, 0.0395, 0.343], ["Mn", "4e", 0.3915, 0.6884, 0.6532], ["O", "4e", 0.1973, 0.646, 0.0892], ["O", "4e", 0.23, 0.5612, 0.4826], ["O", "4e", 0.2818, 0.2264, 0.788], ["O", "4e", 0.4212, 0.6152, 0.8369]], "relaxed_in": "r²SCAN", "starting_structure": "a measured one from the Crystallography Open Database"}, "values": {"host_band_gap_eV": 1.44, "stable_charges": [2, 1, -1], "further_charges_may_be_stable": true, "transition_levels": [{"charges": "+2/+1", "above_valence_band_eV": 0.54, "below_conduction_band_eV": 0.9}, {"charges": "+1/-1", "above_valence_band_eV": 0.97, "below_conduction_band_eV": 0.46}], "formation_energy_with_fermi_level_at_valence_band_top_eV": {"+2": 3.12, "+1": 3.66, "0": 4.68, "-1": 5.61}, "formation_energy_with_fermi_level_in_mid_gap_eV": 4.38, "growth_for_these_energies": {"chemical_potentials_from_elements_at_0_K_eV": {"N": -1.17, "O": 0.0}, "in_equilibrium_with": ["the phases into which the crystal would decompose, in its place", "solid MnO₂ from the Materials Project", "solid Ag₄Mn₃O₈ from the Materials Project", "solid AgNO₃ from the Materials Project"]}, "unpaired_electrons": {"+2": 1, "+1": 0, "-1": 0}, "capture_of_a_carrier": {"charge_before": -1, "captures": "hole", "zero_phonon_line_eV": 0.93, "relaxation_energy_eV": 0.08, "mean_phonon_energy_meV": null, "huang_rhys_factor": null, "classical_barrier_to_nonradiative_capture_eV": null, "emission_peak_if_radiative_eV": 0.85, "emission_width_at_300_K_eV": 0.15}}, "ground_state": {"method": "r²SCAN", "program": "our DFT code", "energy_above_hull_meV_per_atom": 75, "magnetic_order": "none"}, "notes_on_the_results": {"notes": ["Charges from +3 to −1 were calculated, in a supercell of 96 atoms whose images lie 11.1 Å apart. There, at one mean-value k-point, away from Γ, VASP relaxed 20 defect structures with PBEsol, and then, with r²SCAN, the best at each charge that the defect held. A relaxation stops, often at its first step in the second functional, once it is predicted to gain under 4 meV more in the first or 8 meV in the second, and that gain is counted. One that runs out of steps may have up to 50 meV left. The size correction (after Kumagai and Oba) uses a static permittivity of 9.5 to 12.7 by axis. Of three sites it is on the one that is lowest at a charge of −1, by 0.00 and 0.18 eV in PBEsol. Its other charges were started only there, and on another site its levels may differ. Of the four sites that O has, only three were calculated.", "Aligned by the mean electrostatic potential, HSE06's valence-band top lies 0.52 eV below r²SCAN's, and its conduction-band bottom 0.21 eV above r²SCAN's, whose gap is 0.71 eV with the supercell's settings. Unless it is said below, a deep level stays put while those edges move, so its depth changes by that edge's shift.", "The level (+1/−1) takes more than one electron at once, but there the charge 0 lies 0.04 eV higher, so near that a negative U isn't shown.", "At a charge of −1, it has 1 Mn at 1.61 Å, where O had 1 Mn at 1.62 Å. At a charge of +1, it has 1 O at 1.20 Å and 1 Mn at 1.75 Å, where O had 1 Mn at 1.62 Å, and lies 2.6 Å off the site, and one Mn atom has moved 1.2 Å away from the defect's site. At a charge of +2, with one unpaired electron and 70% of the atoms' spin on two O and one N, it has 1 O at 1.18 Å and 1 Mn at 1.75 Å, where O had 1 Mn at 1.62 Å, and lies 2.7 Å off the site, and one Mn atom has moved 1.2 Å away from the defect's site.", "By these energies the crystal can't form from O₂ at 1000 K and 1 bar (−1.10 eV for O), so, of the growths that its competing phases allow, the one that needs the least of that gas is taken, whether or not it is the best. These energies put the crystal 68 meV per atom above its competing phases of other formulas, so it is taken as level with them, which narrows the chemical potentials' range or fixes them.", "At a charge of −1 the defect can capture a hole from the valence-band top, which frees 0.93 eV. The atoms then move, by 1.0 amu^½ Å in mass-weighted distance, and give 0.08 eV to phonons, so the emission peaks at 0.85 eV. Of that relaxation, 0.04 eV is the correction for the cell's size, mostly for the ions' polarisation beyond it. The motion and its forces are only those within the cell. They relax too little within the cell for the phonons' energy to be told from noise, but by a classical estimate the band is 0.15 eV wide at half its height at 300 K. As it came, that energy is 66 meV, for a Huang–Rhys factor of 1.3, which is only for information. The two states' parabolas cross 2.2 eV up, which is the classical barrier to capture without light. Any error in HSE06's gap passes into these energies. This capture is at the level (0/−1), 0.93 eV above the valence-band top and 0.51 eV below the conduction-band bottom. That isn't among the levels above, since the state at a charge of 0 misses being stable by 0.04 eV where it comes nearest. In that state, with one unpaired electron and 58% of the atoms' spin on one N, two O, one Mn and two Ag, it has 1 Mn at 1.64 Å, where O had 1 Mn at 1.62 Å. With so little relaxation the barrier can't be told from noise either. In our tests in GaN, this method's emission peaks were 0.15 to 0.9 eV too low.", "With the Fermi level at the valence-band top, the formation energy is 4.24 eV at a charge of +3. By these runs that charge is never stable, and in a larger cell the defect may not keep it.", "No growth is in equilibrium with so unstable a crystal. Its own atoms' chemical potentials are on average 0.07 eV higher than those that are used, and one element's may be many times that, which would shift the formation energies, but not the levels.", "At a charge of +1 and +2 it has moved so far that it is really an interstitial beside a vacancy. Only the nearest neighbours are listed, so longer bonds may be left out.", "Another form of this crystal is 5 meV per atom lower, so this one may be unstable to a distortion that this supercell can't hold."]}, "run_times": {"this_property": ["Our DFT code, r²SCAN single point (24 atoms, 36 k-points): 14 s on 4 vCPUs (Intel Xeon 6975P-C).", "Our DFT code, HSE06 single point with band energies (24 atoms, 54 k-points, bands at 2 k-points): 3.3 min on 16 vCPUs (AMD EPYC).", "Our DFT code, r²SCAN single point with band energies (24 atoms, 60 k-points, bands at 4 k-points): 20 s on 16 vCPUs (Intel Xeon).", "Our DFT code, r²SCAN DFPT Γ-point phonons, permittivity and Born charges with their ground state (24 atoms, 120 k-points, further k-points of its own for the field's response): 10 min on 16 vCPUs (Intel Xeon).", "pydefect, finite-size charge corrections, 26 runs: 1 to 4 s each on 4 vCPUs, summing to 67 s.", "Its runs, timed or not, include those on the perfect crystal, and any on an element, but not those behind its hull of competing phases."]}}